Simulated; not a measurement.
{"series": "Guests making the same hops into vacancies of amorphous Ti₃₅Al₁₅N₅₀, in which only the guest changes", "guest": "Zr", "host": "amorphous Ti₃₅Al₁₅N₅₀", "what": "One Zr atom on a site of Ti, hopping into a vacancy of that site's element beside it. A real glass needn't diffuse by vacancies, which can close up, above all when it's warm.", "method": "Plane-wave PAW DFT in our DFT code, in neutral cells at the host's own lattice, with a Gaussian smearing of 0.1 eV and no vibrational terms. r²SCAN relaxed the atoms to about 0.025 eV/Å, and ran climbing-image elastic bands to 0.06, at the one k-point (¼, ¼, ¼) and without the program's default test that a top has only one unstable direction. Its energies are single points with a search for lower electronic states, on a shifted 2×2×2 mesh, with a smooth cutoff centred on 510 eV, and are extrapolated to no smearing. PBEsol and RPBE have the same structures, scaled to the host's volume in that functional, with no relaxation or search of their own, so a very low barrier can come out negative. They start from r²SCAN's state, or for a foreign guest from V to Ni afresh, with a moment on it.", "search": "The learned potential PET-MAD-S 1.6 tried 24 random vacancies, each with up to three of its nearest like atoms. 23 stayed open at both ends of a hop with a barrier, and each took its easiest such hop. r²SCAN ran 12 of them for the host's own atom, and these are among those that it confirmed. So they aren't a fair sample of all its sites, and probably favour that atom over a guest. A guest starts from that atom's band. The potential also relaxed three bowed paths for it, and r²SCAN ran the lowest that went another way, if that was about as low. Other neighbours' hops, and the vacancy's way back round the guest, weren't tried.", "definitions": "The substitution energy is that of exchanging a host atom for the guest, with both elements as reservoirs. It and the binding count from any lower state to which the host relaxed once its atom was put back (host_settled_by_eV). A vacancy's formation energy is against its own element too. The binding is positive where the guest makes the vacancy cheaper to form. The barrier is the path's top over its start. The activation over the host's own atom is the guest's barrier, less that atom's on the same hop and less the binding. An element's reference is its crystal, relaxed in each functional: hexagonal close-packed Zr; hexagonal close-packed Ti. A rate is (kT/h) exp(−barrier/kT), with that prefactor assumed, for a guest that is already at the start. It ignores the hop back, and so is no rate of diffusion. Neighbours lie within 0.45 Å of the sum of the two covalent radii. Charges and volumes are Bader's, and are null where the program warned of unstable basins at or beside the guest, and for Be, whose charges proved erratic. Moments are Hirshfeld's, and in a host that is otherwise no magnet a small one on the cell alone may be an artefact. atoms_near lists those within 3.6 Å of the guest, by their x, y and z from it in Å. band is at the one k-point, and gives each image's distance of the guest from its start in Å, and its energy in eV. Of the other bands, an unfinished one was usually stopped as too high, so its top is no saddle, and one to no well ends under 0.05 eV below its top. band's_warnings are the program's own codes. estimated_change_at_a_relaxed_volume_eV comes from the pressures and the bulk modulus, and isn't included in any value.", "lab_check": "This sort of host hasn't been checked. In metallic glasses, changes between guests in the main method's mean activation over the host's own atom missed those in measured activation energies of diffusion by 105% of their size.", "known_errors": "Sites differ, and one guest's barriers in one host scatter by a median 60% of their mean. A missed path leaves a barrier too high. Twice as many bowed paths from another seed moved 48 barriers by a mean of 0.000 eV (0.0% of their mean size). Going from the one k-point to the mesh moved 1309 barriers of voids and vacancies by a mean of 0.05 eV (5% of their mean size), and a 3×3×3 mesh then moved 16 voids' barriers by a mean of 0.02 eV (1% of their mean size). VASP's r²SCAN, on the same structures, differed from 23 barriers by a mean of 0.005 eV (0.5% of their mean size). The test of a top's order left 13 voids' barriers unchanged, 12 of them in metallic glasses. Three more, in trial cells of nitrides, gave no comparison, as the repeat found a lower start. No larger cell was tried.", "the_host": {"cells": "3 periodic cells with no surface, chosen from four or five for a low energy and no strong Bragg peak, though so small a cell can be partly ordered or demixed. Learned potentials quenched them from the melt (NEP89, under 1 GPa, at about 400 K/ps; PET-MAD-S 1.6 at about 200 K/ps), with springs to keep hot anions from pairing. The learned PET-MAD-S 1.6 annealed each briefly and kept whichever of 430 or more local disturbances, swaps of unlike atoms among them, lowered it, and r²SCAN relaxed it to about zero stress. Such a glass can still settle further, and a deposited film can be more porous, less pure or crystalline.", "atoms_in_a_cell": {"Al": 18, "N": 60, "Ti": 42}, "in_r²SCAN_without_spin": {"density_g_cm3": 4.16, "one_cell's_rough_bulk_modulus_GPa": 170, "states_at_the_Fermi_level_per_eV_and_atom": 0.29, "mean_Bader_charges_e": {"Al": 2.34, "N": -1.94, "Ti": 1.77}}}, "over_the_hops": {"on_Ti_sites": {"substitution_energy_eV": {"count": 4, "mean": {"r²SCAN": -0.01, "PBEsol": -0.03, "RPBE": -0.02}, "r²SCAN's_range": [-0.38, 0.17], "r²SCAN's_standard_error": 0.13, "methods'_agreement_beyond_0.05_eV": {"on_each_member's_sign": {"agree": 3, "disagree": 0, "too_close_to_tell": 1}, "on_each_pair's_order": {"agree": 5, "disagree": 0, "too_close_to_tell": 1}}}, "activation_over_the_host's_own_atom_eV": {"count": 2, "mean": {"r²SCAN": -0.49, "PBEsol": -0.46, "RPBE": -0.44}, "r²SCAN's_range": [-0.76, -0.22], "r²SCAN's_standard_error": 0.27, "methods'_agreement_beyond_0.05_eV": {"on_each_member's_sign": {"agree": 2, "disagree": 0}, "on_each_pair's_order": {"agree": 1, "disagree": 0}}}}}, "hops": [{"hop": 1, "cell": 1, "between_sites_of": "Ti", "no_barrier": "The guest hardly rests at its start, as its path rises by under 0.05 eV, on the band or in the single points.", "no_binding": "The pair falls from its start with hardly any barrier, so that is no resting place.", "substitution_energy_eV": {"r²SCAN": 0.17, "PBEsol": 0.1, "RPBE": 0.17}, "barrier_of_the_host's_own_atom_eV": {"r²SCAN": 0.31, "PBEsol": 0.4, "RPBE": 0.37}, "vacancy's_formation_energy_with_no_guest_eV": {"r²SCAN": 3.22, "RPBE": 2.9}, "in_r²SCAN": {"with_no_vacancy": {"distance_from_the_site_Å": 0.3, "neighbours": {"Al": {"count": 1, "shortest_Å": 3.03, "mean_Å": 3.03}, "N": {"count": 5, "shortest_Å": 2.13, "mean_Å": 2.35}, "Ti": {"count": 8, "shortest_Å": 2.91, "mean_Å": 3.11}}, "charge_e": 1.75, "volume_Å³": 14.8, "moment_μB": 0.0}, "at_the_start": {"neighbours": {"Al": {"count": 1, "shortest_Å": 3.17, "mean_Å": 3.17}, "N": {"count": 4, "shortest_Å": 2.09, "mean_Å": 2.19}, "Ti": {"count": 8, "shortest_Å": 2.99, "mean_Å": 3.29}}, "charge_e": 2.06, "volume_Å³": 14.0, "moment_μB": 0.0, "cell's_moment_μB": 0.4, "atoms_near": "N 0.10 1.60 1.34; N -0.67 -1.71 -1.18; N 2.10 -0.37 0.59; N -0.43 -1.20 1.88; N -2.87 0.51 -0.55; Ti -1.10 -2.70 0.67; Ti 2.05 1.51 1.64; Ti 1.55 -1.45 2.20; Ti -0.31 0.46 3.02; N 0.79 0.43 -3.02; Al -0.24 -1.10 -2.96; Ti 3.13 0.82 -0.64; Ti 0.99 2.31 -2.18; N -1.03 2.56 -1.96; Al -2.32 1.11 -2.44; Al -2.50 -1.80 -1.87"}}}, {"hop": 2, "cell": 1, "between_sites_of": "Ti", "no_binding": "Beside the vacancy the guest led to an arrangement that is lower for the host's own atom too, and that gain would count as binding.", "doubts": ["Some of these results are doubtful; see the notes after them."], "substitution_energy_eV": {"r²SCAN": -0.38, "PBEsol": -0.32, "RPBE": -0.35}, "barrier_of_the_host's_own_atom_eV": {"r²SCAN": 0.92, "PBEsol": 0.98, "RPBE": 0.81}, "host_settled_by_eV": {"r²SCAN": 0.12}, "in_r²SCAN": {"with_no_vacancy": {"distance_from_the_site_Å": 0.1, "neighbours": {"Al": {"count": 2, "shortest_Å": 2.7, "mean_Å": 2.85}, "N": {"count": 4, "shortest_Å": 2.11, "mean_Å": 2.19}, "Ti": {"count": 8, "shortest_Å": 3.03, "mean_Å": 3.4}}, "charge_e": 1.91, "volume_Å³": 14.0, "moment_μB": 0.0, "cell's_moment_μB": 0.7}, "at_the_start": {"neighbours": {"Al": {"count": 3, "shortest_Å": 2.73, "mean_Å": 3.11}, "N": {"count": 3, "shortest_Å": 2.06, "mean_Å": 2.09}, "Ti": {"count": 8, "shortest_Å": 2.95, "mean_Å": 3.45}}, "charge_e": 1.85, "volume_Å³": 15.4, "moment_μB": 0.0, "cell's_moment_μB": 0.1, "atoms_near": "N 1.51 0.17 1.39; N -1.15 1.58 0.67; N -0.06 0.85 -1.97; Al -1.21 -2.38 -0.56; Ti -0.56 2.65 -1.16; Al 3.06 -0.69 0.78; Ti -1.51 0.92 2.72; Ti -0.39 -0.77 -3.16; Al -2.96 1.59 0.16; N -0.69 -0.74 3.24; Ti 1.43 -2.78 -1.53; N 2.72 -2.21 -0.23; N 1.82 2.97 0.88"}, "at_the_top": {"neighbours": {"Al": {"count": 3, "shortest_Å": 2.76, "mean_Å": 2.96}, "N": {"count": 5, "shortest_Å": 2.1, "mean_Å": 2.44}, "Ti": {"count": 5, "shortest_Å": 2.82, "mean_Å": 3.13}}, "charge_e": 1.76, "volume_Å³": 15.0, "moment_μB": 0.0, "atoms_near": "N -1.19 1.11 -1.32; N 1.35 -1.69 0.60; N 0.45 0.43 2.26; N 0.45 -1.34 -2.31; Al 2.08 -0.44 1.76; Ti 0.30 -2.72 -0.69; N 1.43 2.02 -1.36; Al -2.13 -1.89 0.49; Ti -1.50 -0.71 -2.45; N -2.08 1.84 1.44; Ti -1.54 2.80 -0.31; Al 2.04 2.44 0.47; Ti -1.33 0.78 2.86; Ti -0.13 2.19 -2.59; N 3.16 0.93 1.03"}, "moving_most_across_the_top": "the guest", "at_the_end": {"neighbours": {"Al": {"count": 3, "shortest_Å": 2.9, "mean_Å": 3.03}, "N": {"count": 6, "shortest_Å": 2.02, "mean_Å": 2.35}, "Ti": {"count": 4, "shortest_Å": 2.92, "mean_Å": 3.09}}, "charge_e": 2.16, "volume_Å³": 12.4, "moment_μB": 0.0, "cell's_moment_μB": 1.7}, "jump_Å": 3.08, "neighbours_left_behind": 10, "other_atoms_that_moved_over_1_Å": ["Ti 1.3", "N 1.0"], "band": [[0.0, 0.0], [0.1, 0.06], [0.2, 0.21], [0.4, 0.39], [0.8, 0.92], [1.3, 1.25], [1.9, 0.9], [2.4, 0.46], [2.7, 0.27], [3.1, 0.11]], "moved_with_spin": false, "rise_in_the_cell's_pressure_from_start_to_top_GPa": 0.4, "estimated_change_at_a_relaxed_volume_eV": {"barrier": -0.01}}, "notes_on_the_results": {"doubts": ["At the start, a host atom lies over 1 Å from its place in the hop of the host's own atom."]}}, {"hop": 3, "cell": 2, "between_sites_of": "Ti", "substitution_energy_eV": {"r²SCAN": 0.15, "PBEsol": 0.16, "RPBE": 0.14}, "activation_over_the_host's_own_atom_eV": {"r²SCAN": -0.22, "PBEsol": -0.3, "RPBE": -0.19}, "barrier_of_the_host's_own_atom_eV": {"r²SCAN": 0.62, "PBEsol": 0.72, "RPBE": 0.52}, "vacancy's_formation_energy_with_no_guest_eV": {"r²SCAN": 2.84, "PBEsol": 3.07, "RPBE": 2.36}, "in_r²SCAN": {"with_no_vacancy": {"distance_from_the_site_Å": 0.5, "neighbours": {"Al": {"count": 1, "shortest_Å": 2.97, "mean_Å": 2.97}, "N": {"count": 7, "shortest_Å": 2.13, "mean_Å": 2.33}, "Ti": {"count": 7, "shortest_Å": 2.64, "mean_Å": 2.99}}, "charge_e": 2.08, "volume_Å³": 11.3, "moment_μB": 0.0}, "at_the_start": {"neighbours": {"Al": {"count": 1, "shortest_Å": 3.13, "mean_Å": 3.13}, "N": {"count": 6, "shortest_Å": 2.07, "mean_Å": 2.23}, "Ti": {"count": 6, "shortest_Å": 2.66, "mean_Å": 2.91}}, "charge_e": 2.1, "volume_Å³": 11.8, "moment_μB": 0.0, "atoms_near": "N 0.59 1.49 -1.30; N 0.31 -2.04 -0.51; N -1.29 1.57 0.70; N -1.69 -0.45 -1.47; N 1.17 1.11 1.73; N -1.85 -0.79 1.28; Ti -0.83 0.52 2.47; Ti -1.71 -2.27 0.06; Ti 0.28 2.84 0.29; Ti -0.73 0.92 -2.70; Ti -0.34 -1.99 -2.30; Ti -3.05 0.53 0.16; Al 2.91 0.75 0.88; N 0.20 -1.43 2.98; N 0.39 -0.56 -3.52"}, "at_the_top": {"neighbours": {"Al": {"count": 1, "shortest_Å": 3.1, "mean_Å": 3.1}, "N": {"count": 6, "shortest_Å": 2.06, "mean_Å": 2.25}, "Ti": {"count": 6, "shortest_Å": 2.69, "mean_Å": 2.94}}, "charge_e": 2.14, "volume_Å³": 11.7, "moment_μB": 0.0, "cell's_moment_μB": 0.6, "atoms_near": "N 0.45 1.53 -1.29; N 0.17 -2.06 -0.48; N -1.31 1.52 0.77; N -1.81 -0.42 -1.44; N 1.14 1.07 1.79; N -1.90 -0.82 1.33; Ti -0.87 0.48 2.49; Ti 0.22 2.85 0.29; Ti -1.77 -2.28 0.12; Ti -0.85 0.93 -2.67; Ti -0.46 -1.99 -2.29; Al 2.88 0.66 0.96; Ti -3.11 0.50 0.21; N 3.16 -0.03 -0.74; N 0.14 -1.46 3.03; N 0.28 -0.56 -3.48"}, "moving_most_across_the_top": "N, 3.3 Å from the guest", "at_the_end": {"neighbours": {"Al": {"count": 2, "shortest_Å": 3.26, "mean_Å": 3.29}, "N": {"count": 4, "shortest_Å": 1.98, "mean_Å": 2.07}, "Ti": {"count": 8, "shortest_Å": 3.01, "mean_Å": 3.33}}, "charge_e": 2.25, "volume_Å³": 12.5, "moment_μB": 0.0, "cell's_moment_μB": 0.2}, "jump_Å": 2.88, "neighbours_left_behind": 9, "other_atoms_that_moved_over_1_Å": [], "band": [[0.0, 0.0], [0.1, 0.2], [0.2, 0.1], [0.6, -0.23], [0.9, -0.32], [1.2, -0.2], [1.5, -0.16], [2.0, -0.52], [2.4, -1.09], [2.7, -1.35], [2.9, -1.38]], "moved_with_spin": false, "rise_in_the_cell's_pressure_from_start_to_top_GPa": 0.15, "estimated_change_at_a_relaxed_volume_eV": {"barrier": 0.0}}}, {"hop": 4, "cell": 3, "between_sites_of": "Ti", "substitution_energy_eV": {"r²SCAN": 0.02, "PBEsol": -0.07, "RPBE": -0.04}, "activation_over_the_host's_own_atom_eV": {"r²SCAN": -0.76, "PBEsol": -0.63, "RPBE": -0.68}, "barrier_of_the_host's_own_atom_eV": {"r²SCAN": 0.59, "PBEsol": 0.45, "RPBE": 0.56}, "vacancy's_formation_energy_with_no_guest_eV": {"r²SCAN": 2.75, "PBEsol": 3.31, "RPBE": 2.3}, "in_r²SCAN": {"with_no_vacancy": {"distance_from_the_site_Å": 0.1, "neighbours": {"Al": {"count": 4, "shortest_Å": 2.8, "mean_Å": 2.95}, "N": {"count": 6, "shortest_Å": 2.03, "mean_Å": 2.27}, "Ti": {"count": 5, "shortest_Å": 2.89, "mean_Å": 3.27}}, "charge_e": 2.26, "volume_Å³": 10.9, "moment_μB": 0.0, "cell's_moment_μB": 1.1}, "at_the_start": {"neighbours": {"Al": {"count": 4, "shortest_Å": 2.95, "mean_Å": 3.0}, "N": {"count": 6, "shortest_Å": 2.07, "mean_Å": 2.28}, "Ti": {"count": 5, "shortest_Å": 3.2, "mean_Å": 3.43}}, "charge_e": 2.36, "volume_Å³": 11.5, "moment_μB": 0.0, "cell's_moment_μB": 0.7, "atoms_near": "N -0.08 1.65 -1.24; N -0.33 -1.76 -1.12; N 1.19 -0.25 1.76; N -1.04 1.55 1.47; N 2.30 0.54 -0.50; N -2.56 -0.18 -0.26; Al 2.36 1.20 1.31; Al -1.20 2.73 -0.16; Al -2.10 -1.45 -1.62; Al -0.19 -0.93 2.91; N -1.65 -1.82 2.02; Ti 1.90 2.30 -1.16; Ti -2.83 1.05 1.31; Ti -0.98 -3.19 0.54; Ti 0.42 -1.27 -3.28"}, "at_the_top": {"neighbours": {"Al": {"count": 4, "shortest_Å": 2.88, "mean_Å": 3.16}, "N": {"count": 4, "shortest_Å": 2.06, "mean_Å": 2.09}, "Ti": {"count": 7, "shortest_Å": 3.1, "mean_Å": 3.48}}, "charge_e": 2.32, "volume_Å³": 12.6, "moment_μB": 0.0, "cell's_moment_μB": 0.8, "atoms_near": "N -0.53 1.81 -0.83; N -0.99 -1.62 -0.84; N 1.93 0.84 -0.14; N 0.65 -0.01 2.02; Al 1.82 1.48 1.68; N -1.62 1.82 1.92; Ti 1.46 2.61 -0.82; N 1.52 -1.89 -1.96; N -3.19 0.05 0.12; Al -2.71 -1.14 -1.29; Ti -0.16 -1.05 -3.06; Al -1.65 2.82 0.29; Al -0.80 -0.63 3.12; Ti -1.58 -2.96 0.86; Ti 0.20 -3.12 -1.52; N 0.24 -3.50 0.40; Ti 1.81 -1.46 2.69"}, "moving_most_across_the_top": "the guest", "at_the_end": {"neighbours": {"Al": {"count": 1, "shortest_Å": 3.0, "mean_Å": 3.0}, "N": {"count": 6, "shortest_Å": 2.1, "mean_Å": 2.24}, "Ti": {"count": 8, "shortest_Å": 2.91, "mean_Å": 3.23}}, "charge_e": 2.31, "volume_Å³": 11.4, "moment_μB": 0.0, "cell's_moment_μB": 1.1}, "jump_Å": 2.06, "neighbours_left_behind": 7, "other_atoms_that_moved_over_1_Å": [], "band": [[0.0, 0.0], [0.2, 0.12], [0.7, 0.37], [1.1, 0.2], [1.5, 0.21], [1.9, 0.12], [2.0, 0.11], [2.1, 0.06]], "other_bands'_tops_eV": ["0.37"], "moved_with_spin": false, "rise_in_the_cell's_pressure_from_start_to_top_GPa": 0.6, "estimated_change_at_a_relaxed_volume_eV": {"barrier": -0.02}}}], "run_times": ["r²SCAN relaxations and elastic bands in our DFT code, for a hop into a vacancy, 4 runs (119 atoms): 36 to 44 s each on one H200.", "searches for lower electronic states, and single points in r²SCAN, PBEsol and RPBE, in our DFT code, 6 runs (119 to 120 atoms): 34 to 154 s each on one H200.", "a search for paths on the learned potential PET-MAD-S 1.6, 4 runs (119 atoms): 933 to 1,153 s each on 4 vCPUs (AMD EPYC).", "r²SCAN relaxations and elastic bands in our DFT code, for a hop into a vacancy, 4 runs (119 atoms): 31 to 38 s each on one H100.", "searches for lower electronic states, and single points in r²SCAN, PBEsol and RPBE, in our DFT code, 10 runs (119 to 120 atoms): 31 to 184 s each on one H100.", "r²SCAN relaxations in our DFT code, of a guest on the host's site, 4 runs (120 atoms): 126 to 205 s each on 8 vCPUs (AMD EPYC 9755).", "r²SCAN relaxation of an element's crystal in our DFT code, 2 runs (2 atoms): 12 s each on 8 vCPUs (AMD EPYC).", "PBEsol relaxation of an element's crystal in our DFT code, 2 runs (2 atoms): 8 s each on 8 vCPUs (AMD EPYC).", "RPBE relaxation of an element's crystal in our DFT code, 2 runs (2 atoms): 8 to 9 s each on 8 vCPUs (AMD EPYC)."]}